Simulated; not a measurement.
{"formula": "ScPdSb", "space_group": "F-43m", "property": "point defect", "of": {"defect": "interstitial H"}, "method": {"name": "DD-RSH-CAM supercell at one k-point, with the atoms held where r²SCAN left them after a search in PBEsol, and corrected for its size", "program": "VASP 6.6.1, with our DFT code for the band gap and the permittivities, and pydefect 0.10.1 for the correction", "known_error": "Hydrogen's levels were 0.13 eV from measured ones on average in eight semiconductors."}, "notes": ["Charges from +1 to −1 were calculated, in a supercell of 48 atoms whose images lie 11.0 Å apart. There, at one mean-value k-point, away from Γ, VASP relaxed eleven defect structures with PBEsol, and then, with r²SCAN, the best at each charge that the defect held. A relaxation stops, often at its first step in the second functional, once it is predicted to gain under 4 meV more in the first or 8 meV in the second, and that gain is counted. One that runs out of steps may have up to 50 meV left. The size correction (after Kumagai and Oba) uses a static permittivity of 19.4.", "This method can miss carriers that trap themselves on low-spin Co in its oxides, so it may miss one on Pd here, and a shallow level may in truth be deep.", "Only its likeliest places were calculated, so a lower one may have been missed. Only the nearest neighbours are listed, so longer bonds may be left out.", "A shallow level's depth isn't the hybrid's own, since the model takes its mass and permittivity from the study in r²SCAN."], "caution": "The crystal's structure or ground state is in some doubt; see the notes after the results.", "structure": {"cell": {"a": 6.342}, "sites": [["Sc", "4a", 0, 0, 0], ["Pd", "4c", 0.25, 0.25, 0.25], ["Sb", "4b", 0.5, 0.5, 0.5]], "relaxed_in": "r²SCAN", "starting_structure": "a calculated one from the Materials Project"}, "values": {"host_band_gap_eV": 0.31, "stable_charges": [0, -1], "transition_levels": [{"charges": "0/-1", "above_valence_band_eV": 0.02, "below_conduction_band_eV": 0.29, "kind": "shallow acceptor"}]}, "ground_state": {"method": "r²SCAN", "program": "our DFT code", "energy_above_hull_meV_per_atom": 0, "magnetic_order": "none"}, "notes_on_the_results": {"notes": ["VASP then ran DD-RSH-CAM on three of the defect's structures and on the perfect cell, with the atoms held. Those are the states that were stable in r²SCAN or might become so, and the hybrid hasn't tested any other charge. The valence-band top is the perfect cell's highest level, moved by r²SCAN's step from its k-point to the true top, and the gap of 0.3 eV is DD-RSH-CAM's by our DFT code. These values leave out spin–orbit coupling, which narrows the ground state's gap by 0.06 eV. DD-RSH-CAM's share of exact exchange falls from 100% at short range to 6% at long range, which is the inverse of the crystal's electronic permittivity, and is half way between at 0.4 Å. Where a band edge is made of d levels whose shell isn't full, DD-RSH-CAM's gap can be far too wide: by 1 to 3 eV in the monoxides from MnO to NiO (Liu et al., 2020, J. Phys.: Condens. Matter 32, 015502). In our tests it is 0.7 eV too wide in TiO₂, whose shell is empty, and in LiCoO₂, whose cobalt has no moment, it is 6.5 eV where HSE06 gives 4.2.", "As the Fermi level rises through the gap, the defect's charge goes from 0 to −1. (0/−1) is shallow: no deeper state of its hole was found, and a hydrogen-like model with a calculated band mass of 0.56 free-electron masses binds it by roughly 0.02 eV. No positive state was found to be stable in the gap (though the crossing (+1/−1) lies only 0.03 eV inside the valence band).", "Counting from the valence-band top, the study from r²SCAN's energies, in HSE06's gap of 0.5 eV, has (+1/0) at 0.02 eV; (0/−1) shallow, about 0.02 eV from the valence-band top by a hydrogen-like model. That puts (+1/0) 0.45 eV below HSE06's conduction-band bottom.", "At a charge of −1, it has 4 Sc at 2.49 to 2.63 Å and 4 Sb at 2.76 to 2.85 Å.", "In DD-RSH-CAM some of the charge is in a band at a charge of 0, so that state is left out.", "These further numbers aren't settled. A state at a charge of 0 isn't counted, since some of the charge is in a band. If it is counted, then by DD-RSH-CAM's own states, at +1, 0 and −1, (0/−1) lies 0.30 eV inside the valence band. The energy of so spread an electron depends on the cell. At its one k-point, the perfect crystal's lowest empty level lies 0.18 eV above the conduction-band bottom, and the electron gains up to 0.12 eV by exchange with itself.", "The remaining notes are on the crystal's structure and ground state.", "Without spin–orbit coupling, a narrow gap in r²SCAN of a compound of Sb, Te, Hg or Tl can be too wide as well as too narrow."]}, "run_times": {"this_property": ["Our DFT code, r²SCAN DFPT permittivity and Born charges with their ground state (3 atoms, 7×7×7 k-mesh, further k-points of its own for the field's response): 20 s on 4 vCPUs (AMD EPYC).", "Our DFT code, RPA@r²SCAN dielectric matrix at one q-point with its ground state (3 atoms, 2×2×2 k-mesh, 572 empty bands, 150 eV screening cutoff): 6 s on 4 vCPUs (AMD EPYC).", "Our DFT code, DD-RSH-CAM single point (3 atoms, 6×6×6 k-mesh): 16 s on 16 vCPUs (AMD EPYC).", "Our DFT code, DD-RSH-CAM's screened stand-in single point with band energies (3 atoms, 6×6×6 k-mesh, bands at 1 k-point): 22 s on 16 vCPUs (AMD EPYC).", "Our DFT code, r²SCAN single point (3 atoms, 5×5×5 k-mesh): 5 s on 4 vCPUs (AMD EPYC).", "Our DFT code, HSE06 single point with band energies (3 atoms, 6×6×6 k-mesh, bands at 1 k-point): 17 s on 16 vCPUs (AMD EPYC).", "Our DFT code, r²SCAN single point with band energies (3 atoms, 7×7×7 k-mesh, bands at 4 k-points): 6 s on 4 vCPUs (AMD EPYC).", "Our DFT code, r²SCAN DFPT Γ-point phonons, permittivity and Born charges with their ground state (3 atoms, 7×7×7 k-mesh, further k-points of its own for the field's response): 25 s on 4 vCPUs (AMD EPYC).", "pydefect, finite-size charge corrections, 13 runs: 2 to 3 s each on 4 vCPUs, summing to 32 s.", "Its runs, timed or not, include those on the perfect crystal, and the semilocal search for the defect's structures."]}}